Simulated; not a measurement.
{"formula": "Sr3Te2S", "space_group": "I4/mmm", "property": "relaxed structure and formation energy", "method": {"name": "r²SCAN+rVV10", "program": "dft"}, "notes": ["A learned potential took the relaxation's first steps, and DFT finished it. No distortion of lower symmetry was looked for, except any that an order of spins or orbitals brings, so the crystal may be unstable against one.", "The values with spin–orbit coupling rest on a further run, with no atom moved. All the others leave it out.", "The hull is built from a list of measured and predicted phases of these elements, in the same method. Most of those were relaxed by a learned potential and then loosely by DFT, which in a few left the potential's cell as it was.", "A label such as Sr1 counts that element's sites, in the structure's order.", "The formation energy is relative to fcc Sr (ferromagnetic in r²SCAN+rVV10, unlike the real metal; the moments lower that metal by about 8 meV per Sr atom), trigonal Te and orthorhombic S₈.", "Our list of phases has no other structure of this formula, so none was compared.", "The gap in r²SCAN+rVV10 is typically 20 to 30% too narrow, by our tests.", "With spin–orbit coupling a gap in r²SCAN+rVV10 is usually too narrow, so it needn't be nearer the real one than the gap without."], "structure": {"cell": {"a": 4.589, "c": 19.305}, "sites": [["Sr", "2a", 0, 0, 0], ["Sr", "4e", 0, 0, 0.3433], ["Te", "4e", 0, 0, 0.168], ["S", "2b", 0, 0, 0.5]], "relaxed_in": "r²SCAN+rVV10", "before_relaxation": {"source": "a calculated one from the Alexandria database", "space_group": "I4/mmm", "cell": {"a": 4.629, "c": 19.468}, "sites": [["Sr", "2a", 0, 0, 0], ["Sr", "4e", 0, 0, 0.344], ["Te", "4e", 0, 0, 0.1677], ["S", "2b", 0, 0, 0.5]]}}, "values": {"formation_energy_eV_per_atom": -2.126, "energy_above_hull_meV_per_atom": 64, "cohesive_energy_eV_per_atom": 4.45, "band_gap_eV": 2.1, "gap_is_direct": false, "least_direct_gap_eV": 2.23, "density_g_per_cm3": 4.49, "volume_Å3_per_atom": 33.88, "magnetic_order": "none", "formation_energy_with_spin_orbit_eV_per_atom": -2.121, "band_gap_with_spin_orbit_eV": 1.84, "least_direct_gap_with_spin_orbit_eV": 1.97, "dimensions_of_bonding": 3, "is_polar": false, "nearest_neighbours_Å": {"Sr–S": 3.03, "Sr–Te": 3.24}, "neighbours": {"Sr1": "2 Te at 3.24 Å and 4 S at 3.24 Å [SrTe₂S₄ octahedron]", "Sr2": "1 S at 3.03 Å and 5 Te (4 at 3.25 and 1 at 3.38 Å) [SrSTe₅ octahedron, angles 86 to 94°]", "Te": "6 Sr (1 at 3.24, 4 at 3.25 and 1 at 3.38 Å)", "S": "6 Sr (2 at 3.03 and 4 at 3.24 Å)"}, "lowest_mixture_of_other_formulas": [{"formula": "SrTe", "space_group": "Fm-3m", "share_of_atoms": 0.667, "formation_energy_eV_per_atom": -2.04, "structure_is_from": "the Materials Project"}, {"formula": "SrS", "space_group": "Fm-3m", "share_of_atoms": 0.333, "formation_energy_eV_per_atom": -2.489, "structure_is_from": "the Materials Project"}], "energy_above_that_mixture_meV_per_atom": 64}, "notes_on_the_results": {"notes": ["Through its 2 Te and 4 S, Sr1 shares edges with 12 Sr, and corners with 6 Sr (Sr–S/Te–Sr 180°). Through its 5 Te and 1 S, Sr2 shares edges with 12 Sr, and corners with 6 Sr (Sr–S/Te–Sr 172 to 180°).", "No moments survive from a start with parallel spins.", "The band gap is indirect, from Γ to the zone-boundary point k = (0, 0, 1). The least direct gap lies at the zone-boundary point k = (0, 0, 1). Here k is in the reciprocal axes of the conventional cell."], "on_the_method": {"known_error": "On compounds with a large volume per atom in our tests, it missed measured formation enthalpies by 0.06 eV per atom and volumes by 1.7% on average. Its competing phases and elements may have used any of our builds. Put on one zero, their energies agreed within 0.13 meV per atom in nine of ten, but about one magnetic run in fifty ended in another state."}}, "run_times": {"relaxation_and_ground_state": ["The learned potential PET-MAD, first guess at the structure, which DFT may not use (6 atoms): 10 s on 4 vCPUs (AMD EPYC).", "r²SCAN+rVV10 single point, 3 runs (6 atoms): from 5 s (36 k-points) to 8 s (243 k-points) on 4 vCPUs (AMD EPYC), summing to 21 s.", "r²SCAN+rVV10 relaxation (6 atoms, 75 k-points, 4 steps): 9 s on 4 vCPUs (AMD EPYC).", "r²SCAN+rVV10 single point with band energies, 3 runs (6 atoms, 75 k-points): from 6 s (bands at 6 k-points) to 11 s (bands at 50 k-points) on 4 vCPUs (AMD EPYC), summing to 25 s.", "r²SCAN+rVV10+SOC single point with band energies (6 atoms, 36 k-points, bands at 9 k-points): 12 s on 4 vCPUs (AMD EPYC).", "r²SCAN+rVV10+SOC single point with band energies (6 atoms, 36 k-points, with a search for the band edges over many further k-points): 5 s on 16 vCPUs (AMD EPYC).", "Together these used 6.5 vCPU-minutes."]}}